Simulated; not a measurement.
{"formula": "SrCuSeF", "space_group": "P4/nmm", "property": "spin–orbit splittings at the band edges", "method": {"name": "r²SCAN with spin–orbit coupling", "program": "dft", "known_error": "In our tests on 11 semiconductors with no atom heavier than tellurium, r²SCAN's split-off energies were typically 5% under the measured ones (in Carrier and Wei, arXiv:cond-mat/0403409), while its gaps are usually too narrow, and its spin splittings have had only one test against measurement (Sakano et al., arXiv:1205.3005)."}, "notes": ["The bands, and so the gap, were made self-consistent with spin–orbit coupling, with no atom moved.", "The crystal has an inversion, which with time reversal keeps every level twofold, so no band's spins are split.", "The remaining notes are on the crystal's structure and ground state.", "r²SCAN puts Cu's and Ag's filled d levels too high, so such a compound's gap is typically 0.6 to 1.1 eV too narrow, and can close."], "values": {"r²SCAN_gap_without_the_coupling_eV": 1.75, "r²SCAN_gap_with_the_coupling_eV": 1.71, "valence_top_at": "Γ", "conduction_bottom_at": "Γ", "valence_spin_splitting_meV": 0, "valence_spin_splitting_coefficient_α_eV_Å": 0, "conduction_spin_splitting_meV": 0, "conduction_spin_splitting_coefficient_α_eV_Å": 0}, "measured": ["Measured on SrCuSeF (P4/nmm): band gap 2.8 eV (film, UV-vis-NIR optical transmission)."], "structure": {"origin_choice": 2, "cell": {"a": 4.051, "c": 8.842}, "sites": [["Sr", "2c", 0.25, 0.25, 0.3392], ["Cu", "2a", 0.75, 0.25, 0], ["Se", "2c", 0.25, 0.25, 0.8317], ["F", "2b", 0.75, 0.25, 0.5]], "relaxed_in": "r²SCAN", "starting_structure": "a calculated one from the Materials Project"}, "ground_state": {"method": "r²SCAN", "program": "dft", "energy_above_hull_meV_per_atom": 0, "magnetic_order": "none"}, "notes_on_the_results": {"notes": ["Without the coupling, neither edge is a threefold level that lies clear of the other bands, so no split-off energy is given."]}, "run_times": {"this_property": ["r²SCAN+SOC single point with band energies (8 atoms, 64 k-points, with a search for the band edges): 83 s on 16 vCPUs (Intel Xeon)."]}}